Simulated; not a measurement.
{"formula": "TiGeTe4", "space_group": "Cmc2_1", "property": "dielectric response", "method": {"name": "r²SCAN perturbation theory for the field, and r²SCAN+rVV10 finite displacements for the vibrations, at 0 K", "program": "dft"}, "notes": ["In our tests on crystals that have gaps under 1.5 eV and no Pb or Bi, the electronic permittivity was up to 40% off.", "The indices and the reflectance, at normal incidence, hold well below the gap and above the vibrations, and the polarisability is by Clausius and Mossotti's relation. A single permittivity is a mean over directions, and the single index and the reflectance follow from the mean electronic permittivity. The principal indices are listed lowest first, and the birefringence is their spread.", "Tensors have x along a and y in the plane of a and b, and a Born tensor is that of the atom at its site's listed position, with a row for each direction of the field. An element's sites are numbered in the structure's order.", "The listed frequencies are harmonic, at Γ and transverse, with each degenerate set given once. Stability away from Γ wasn't calculated.", "The static permittivity is for a cell that keeps its shape, so it leaves out any part from a piezoelectric strain.", "The values leave out spin–orbit coupling."], "caution": "Some of these results are doubtful; see the notes after them.", "values": {"static_permittivity": 20.7, "electronic_permittivity": 16.9, "ionic_permittivity": 3.81, "refractive_index": 4.11, "principal_refractive_indices": [3.438, 4.411, 4.414], "birefringence": 0.976, "reflectance_below_the_gap": 0.371, "electronic_polarisability_Å3_per_formula_unit": 34.1, "static_permittivity_tensor": [[26.2, 0, 0], [0, 12.9, 0], [0, 0, 23.1]], "electronic_permittivity_tensor": [[19.5, 0, 0], [0, 11.8, 0], [0, 0, 19.5]], "born_charges_e": [{"site": "Ti", "mean": 1.66, "tensor": [[3.53, 0, 0], [0, 0.3, 0], [0, -0.24, 1.15]]}, {"site": "Ge", "mean": 2.6, "tensor": [[3.22, 0, 0], [0, 1.57, 0.63], [0, 0.68, 3.03]]}, {"site": "Te1", "mean": -1.18, "tensor": [[-1.91, 0, 0], [0, -0.76, 0.24], [0, 0.38, -0.86]]}, {"site": "Te2", "mean": -2.13, "tensor": [[-2.66, 0, 0], [0, -1.01, -0.43], [0, -0.99, -2.73]]}, {"site": "Te3", "mean": -0.95, "tensor": [[-0.69, 0, 0], [0, -0.51, -0.86], [0, -0.38, -1.65]]}, {"site": "Te4", "mean": 0.0, "tensor": [[-1.48, 0, 0], [0, 0.41, -0.28], [0, -0.42, 1.06]]}], "infrared_active_frequencies_cm-1": [45, 51, 58, 60, 79, 79, 79, 81, 85, 92, 96, 102, 112, 117, 120, 177, 180, 180, 195, 202, 202, 202, 211, 246, 247, 270, 271], "permittivity_that_each_adds": [0.23, 0.62, 0.16, 0.04, 0.02, 0.1, 0.0, 0.01, 0.47, 0.0, 0.08, 0.04, 0.04, 0.12, 0.0, 0.53, 0.0, 0.32, 0.05, 0.04, 0.01, 0.82, 0.06, 0.02, 0.01, 0.0, 0.03], "other_optical_frequencies_cm-1": [42, 47, 72, 83, 180, 204], "highest_polar_longitudinal_frequency_cm-1": 272}, "structure": {"cell": {"a": 3.906, "b": 16.006, "c": 10.859}, "sites": [["Ti", "4a", 0, 0.1544, 0], ["Ge", "4a", 0, 0.2696, 0.1838], ["Te", "4a", 0, 0.1206, 0.7272], ["Te", "4a", 0, 0.2254, 0.4241], ["Te", "4a", 0, 0.3952, 0.6853], ["Te", "4a", 0, 0.4754, 0.4659]], "relaxed_in": "r²SCAN+rVV10", "starting_structure": "a calculated one, made by putting other elements into a structure from the Materials Project or the Crystallography Open Database and relaxing it with the learned potential PET-OMat"}, "ground_state": {"method": "r²SCAN+rVV10", "program": "dft", "energy_above_hull_meV_per_atom": 8, "magnetic_order": "none"}, "notes_on_the_results": {"notes": ["Light that passes straight through the layers has indices of 4.411 and 4.414, which differ by 0.003. The least direct gap is only 0.45 eV in r²SCAN+rVV10, whose gaps are usually too narrow, so the electronic permittivity and the figures that grow with it may be too large. In our tests r²SCAN's ε∞ was 7% above measurement in GaAs, but 29% in Cu₂O, whose band edge has d states.", "For a field straight across the layers the static permittivity is 12.9. Of the 3.81 that the ions add to the mean permittivity, 0.82 comes from the vibration at 202 cm⁻¹ (kinetic energy 90% Ti), 0.62 from that at 51 cm⁻¹ (98% Te) and 0.53 from that at 177 cm⁻¹ (57% Ge and 40% Te). The lowest vibration that adds 0.1 or more is at 45 cm⁻¹ (82% Te and 17% Ge), and adds 0.23. The polar vibrations' mean frequency, weighted by what each adds and taken over inverse squares, is 82 cm⁻¹.", "The lowest optical vibration's kinetic energy is 90% Te and 10% Ge, and the highest one's 74% Ti, 14% Te and 12% Ge.", "The remaining notes are on the crystal's structure and ground state.", "In r²SCAN+rVV10, a gap as narrow as this crystal's is often half the real one, or less."], "on_the_method": {"known_error": "In our tests against measurements, in r²SCAN, electronic permittivities over 5, in transition metals' compounds, were typically 16% too high (12 crystals), and static ones from 20 to 40 were 16% off (20, mostly measured at room temperature)."}}, "run_times": {"this_property": ["r²SCAN+rVV10 finite-difference Γ-point phonons with their ground state (12 atoms, 120 k-points): 4.7 min on 16 vCPUs (Intel Xeon).", "r²SCAN DFPT permittivity and Born charges with their ground state (12 atoms, 120 k-points, 675-point k-mesh for the density and further k-points of its own for the field's response): 7.5 min on 16 vCPUs (Intel Xeon).", "Together these used 3.3 vCPU-hours."]}}